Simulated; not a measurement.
{"formula": "Ba2HgS5", "space_group": "Pnma", "property": "the gap in a hybrid that is tuned to an exact condition in this crystal", "method": {"name": "an optimally tuned hybrid, starting from the crystal as relaxed in r²SCAN+rVV10", "program": "Our DFT code; Quantum ESPRESSO 7.5 and the patched development version 8.0dev_s227 for the tuning; Wannier90 4.0.3", "run_in": "an optimally tuned hybrid with spin–orbit coupling", "in_general": "It is a PBE-based variant of Wing et al.'s hybrid (arXiv:2012.03278). Exact exchange has a share 1/ε∞ at long range. At short range it is tuned until removing an electron from a valence Wannier function costs its level's depth. Elements beyond Ni bring spin–orbit coupling. On 16 simple solids' measured cells, ours missed measured gaps by 0.13 eV on average, 0.4 at worst, allowing for omitted zero-point motion. Quantum ESPRESSO gives the energies, Wannier90 the function, pydefect the images' term and our DFT code the bands. Our own scripts find the share and the function's level and spread, and take spin–orbit coupling and off-mesh edges from a simpler hybrid.", "caveats": ["With r²SCAN's permittivity in place of a hybrid's, this version's gaps lay 0.1 eV under the published method's on average in 16 solids, and 0.3 eV under at most."]}, "notes": ["The crystal as relaxed in r²SCAN+rVV10 was calculated, with no atom moved, in a hybrid based on PBE whose share of exact exchange changes smoothly with the distance between electrons, from one value to another, and is half-way at 1.3 Å. That distance, set by a range parameter of 0.2 per bohr, is held fixed. Quantum ESPRESSO and Wannier90 tuned the share, and our DFT code gave the bands.", "The share at short range was tuned on a Wannier function of the topmost isolated valence bands (9 per formula unit). Of the functions nearest to S, which make up 99% of the levels near the valence top, it had the highest mean level in a first trial. Its centre is 0.43 Å from S, and its spread is 3.99 Å².", "None of the solids behind this hybrid's stated error has an element beyond Ba, so its error here may be larger."], "values": {"band_gap_by_the_optimally_tuned_hybrid_in_eV": 3.37, "excess_of_the_least_direct_gap_over_the_band_gap_by_the_optimally_tuned_hybrid_in_eV": 0, "tuned_share_of_exact_exchange_at_short_range_in_%": 32.6, "spread_of_the_Wannier_function_that_it's_tuned_on_in_Å²": 3.99}, "structure": {"cell": {"a": 12.203, "b": 8.611, "c": 8.334}, "sites": [["Ba", "8d", 0.1878, 0.0067, 0.1431], ["Hg", "4c", 0.4915, 0.25, 0.9845], ["S", "4c", 0.1771, 0.25, 0.4448], ["S", "4c", 0.3056, 0.25, 0.9097], ["S", "4c", 0.4725, 0.25, 0.4296], ["S", "8d", 0.068, 0.5499, 0.8024]], "relaxed_in": "r²SCAN+rVV10", "starting_structure": "a measured one from the Crystallography Open Database"}, "notes_on_the_results": {"notes": ["At long range the share is 20.1%, the inverse of the electronic permittivity, which by perturbation theory in r²SCAN is 4.99, the mean of the principal values 4.71, 4.99 and 5.26.", "In exact theory, taking an electron out of the highest filled level costs just that level's depth. A solid's bands are too spread out to show whether a hybrid obeys this, so it is asked of the function. In a cell of 64 atoms, with 0.34 eV added for the hole's periodic images, taking the electron out cost 0.07 eV more than the depth at a share of 28%, and 0.01 eV less than the depth at a share of 33%. A straight line through those gives the tuned share, 32.6%. An error of a tenth in the images' term would move that by 2.3 points.", "Band gap in the tuned hybrid, with spin–orbit coupling: 3.37 eV, direct, at a point near k = (0, 0, 0.4). Without the coupling the band gap is 3.38 eV. The change that the coupling makes was found on a coarser k-mesh. Here k is in the reciprocal axes of the conventional cell."]}, "run_times": {"this_calculation": ["Our DFT code, r²SCAN DFPT permittivity and Born charges with their ground state (32 atoms, 24 k-points, further k-points of its own for the field's response): 46 s on 16 vCPUs (AMD EPYC).", "pydefect, image-charge correction: 2 s on 4 vCPUs (Intel Xeon).", "Our DFT code, PBE-based global hybrid single point with band energies, 2 runs (32 atoms): 2.7 min (4 k-points, bands at 5 k-points) and 5.7 min (12 k-points, bands at 7 k-points) on 32 vCPUs (Intel Xeon).", "Our DFT code, range-separated hybrid single point, 2 runs (32 atoms): 96 s (4 k-points) and 2.6 min (12 k-points) on 32 vCPUs (Intel Xeon).", "Our DFT code, r²SCAN+SOC single point with band energies (32 atoms, 8 k-points, with a search for the band edges over many further k-points): 45 s on 16 vCPUs (AMD EPYC).", "Our DFT code, PBE-based global hybrid+SOC single point with band energies (32 atoms, 4 k-points, bands at 3 k-points): 1.7 h on 16 vCPUs (Intel Xeon)."]}}